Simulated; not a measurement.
{"series": "Ions by the loss of OH from M(OH)(iPr-amd), in the gas", "what_changes": "the central atom, M", "about": "These values are gathered from the members' own records, and the series may have further members that aren't given here. A pair of members is compared in the methods that have both. The methods disagree on it if two put it in opposite orders, each by more than any stated margin, and it's otherwise too close to tell if one is within that margin. Signs are counted likewise. A percentage is null where the mean size is within the margin. Agreement between methods doesn't show that they're right.", "quantities": [{"quantity": "the threshold at 0 K of dissociative attachment, with the electron on what is lost, in eV", "methods_and_checks": ["A threshold is the least energy that an electron has to bring for the parts at rest, with no barrier or resonance calculated, and a negative one means that the step gives out energy. Single points in PySCF, in a triple-zeta basis with diffuse functions (quadruple zeta for CCSD(T)), on ωB97X-D3(BJ) structures, with a shared spin–orbit shift and, unless the value is vertical, zero-point energy. A member may never have been made. Each ion has the lowest form that any start reached. Other isomers weren't searched for, and may lie lower. Thresholds of attachment aren't checked against measurements."], "members": [{"member": "e⁻ + Ni(OH)(iPr-amd) → Ni(iPr-amd) + OH⁻", "ωB97M-V": 2.17, "PBE0-D3(BJ)": 2.3, "r²SCAN-D4": 2.48, "B2GP-PLYP-D3(BJ)": 1.67}, {"member": "e⁻ + Cu(OH)(iPr-amd) → Cu(iPr-amd) + OH⁻", "ωB97M-V": 1.46, "PBE0-D3(BJ)": 1.7, "r²SCAN-D4": 1.97, "B2GP-PLYP-D3(BJ)": 0.87}, {"member": "e⁻ + Zn(OH)(iPr-amd) → Zn(iPr-amd) + OH⁻", "ωB97M-V": 2.58, "PBE0-D3(BJ)": 2.56, "r²SCAN-D4": 2.53, "B2GP-PLYP-D3(BJ)": 2.54}, {"member": "e⁻ + Ge(OH)(iPr-amd) → Ge(iPr-amd) + OH⁻", "ωB97M-V": 2.45, "PBE0-D3(BJ)": 2.39, "r²SCAN-D4": 2.37, "B2GP-PLYP-D3(BJ)": 2.38}, {"member": "e⁻ + Sn(OH)(iPr-amd) → Sn(iPr-amd) + OH⁻", "ωB97M-V": 2.23, "PBE0-D3(BJ)": 2.2, "r²SCAN-D4": 2.21, "B2GP-PLYP-D3(BJ)": 2.16}], "agreement": {"margin": 0.05, "all methods": {"on_each_member's_sign": {"agree": 5, "disagree": 0}, "on_each_pair's_order": {"agree": 7, "disagree": 2, "too_close_to_tell": 1}}, "PBE0-D3(BJ) against ωB97M-V": {"on_each_member's_sign": {"agree": 5, "disagree": 0}, "on_each_pair's_order": {"agree": 9, "disagree": 1}, "mean_difference": 0.052, "mean_absolute_difference_as_percent_of_the_mean_size": 4.4, "mean_absolute_difference_in_changes_between_members_as_percent_of_their_mean_size": 30.2}, "r²SCAN-D4 against ωB97M-V": {"on_each_member's_sign": {"agree": 5, "disagree": 0}, "on_each_pair's_order": {"agree": 7, "disagree": 2, "too_close_to_tell": 1}, "mean_difference": 0.134, "mean_absolute_difference_as_percent_of_the_mean_size": 8.9, "mean_absolute_difference_in_changes_between_members_as_percent_of_their_mean_size": 61.1}, "B2GP-PLYP-D3(BJ) against ωB97M-V": {"on_each_member's_sign": {"agree": 5, "disagree": 0}, "on_each_pair's_order": {"agree": 10, "disagree": 0}, "mean_difference": -0.254, "mean_absolute_difference_as_percent_of_the_mean_size": 11.7, "mean_absolute_difference_in_changes_between_members_as_percent_of_their_mean_size": 60.7}}}, {"quantity": "the threshold at 0 K of dissociative ionisation, in eV", "methods_and_checks": ["A threshold is the least energy that an electron has to bring for the parts at rest, with no barrier or resonance calculated, and a negative one means that the step gives out energy. Single points in PySCF, in a triple-zeta basis with diffuse functions (quadruple zeta for CCSD(T)), on ωB97X-D3(BJ) structures, with a shared spin–orbit shift and, unless the value is vertical, zero-point energy. A member may never have been made. Each ion has the lowest form that any start reached. Other isomers weren't searched for, and may lie lower. The check that follows covers only the members that are marked as within it. On 16 measured thresholds of dissociative ionisation (of halomethanes, three hydrides and three carbonyls), ωB97M-V is off by a mean of 0.25 eV (2.1%), which passes the limit of 3% that was set beforehand, as do its trends."], "members": [{"member": "e⁻ + Ni(OH)(iPr-amd) → Ni(iPr-amd)⁺ + OH + 2 e⁻", "ωB97M-V": 10.16, "PBE0-D3(BJ)": 9.97, "r²SCAN-D4": 10.03, "B2GP-PLYP-D3(BJ)": 9.73}, {"member": "e⁻ + Cu(OH)(iPr-amd) → Cu(iPr-amd)⁺ + OH + 2 e⁻", "ωB97M-V": 9.85, "PBE0-D3(BJ)": 9.83, "r²SCAN-D4": 10.08, "B2GP-PLYP-D3(BJ)": 9.41}, {"member": "e⁻ + Zn(OH)(iPr-amd) → Zn(iPr-amd)⁺ + OH + 2 e⁻", "ωB97M-V": 10.64, "PBE0-D3(BJ)": 10.5, "r²SCAN-D4": 10.6, "B2GP-PLYP-D3(BJ)": 10.59}, {"member": "e⁻ + Ge(OH)(iPr-amd) → Ge(iPr-amd)⁺ + OH + 2 e⁻", "ωB97M-V": 9.61, "PBE0-D3(BJ)": 9.55, "r²SCAN-D4": 9.7, "B2GP-PLYP-D3(BJ)": 9.63}, {"member": "e⁻ + Sn(OH)(iPr-amd) → Sn(iPr-amd)⁺ + OH + 2 e⁻", "ωB97M-V": 9.42, "PBE0-D3(BJ)": 9.3, "r²SCAN-D4": 9.46, "B2GP-PLYP-D3(BJ)": 9.36}], "agreement": {"margin": 0.05, "all methods": {"on_each_member's_sign": {"agree": 5, "disagree": 0}, "on_each_pair's_order": {"agree": 7, "disagree": 1, "too_close_to_tell": 2}}, "PBE0-D3(BJ) against ωB97M-V": {"on_each_member's_sign": {"agree": 5, "disagree": 0}, "on_each_pair's_order": {"agree": 10, "disagree": 0}, "mean_difference": -0.106, "mean_absolute_difference_as_percent_of_the_mean_size": 1.1, "mean_absolute_difference_in_changes_between_members_as_percent_of_their_mean_size": 14.0}, "r²SCAN-D4 against ωB97M-V": {"on_each_member's_sign": {"agree": 5, "disagree": 0}, "on_each_pair's_order": {"agree": 9, "disagree": 0, "too_close_to_tell": 1}, "mean_difference": 0.038, "mean_absolute_difference_as_percent_of_the_mean_size": 1.1, "mean_absolute_difference_in_changes_between_members_as_percent_of_their_mean_size": 28.4}, "B2GP-PLYP-D3(BJ) against ωB97M-V": {"on_each_member's_sign": {"agree": 5, "disagree": 0}, "on_each_pair's_order": {"agree": 8, "disagree": 1, "too_close_to_tell": 1}, "mean_difference": -0.192, "mean_absolute_difference_as_percent_of_the_mean_size": 2.0, "mean_absolute_difference_in_changes_between_members_as_percent_of_their_mean_size": 43.5}}}, {"quantity": "the threshold at 0 K of dissociative attachment, with the electron on what remains, in eV", "methods_and_checks": ["A threshold is the least energy that an electron has to bring for the parts at rest, with no barrier or resonance calculated, and a negative one means that the step gives out energy. Single points in PySCF, in a triple-zeta basis with diffuse functions (quadruple zeta for CCSD(T)), on ωB97X-D3(BJ) structures, with a shared spin–orbit shift and, unless the value is vertical, zero-point energy. A member may never have been made. Each ion has the lowest form that any start reached. Other isomers weren't searched for, and may lie lower. Thresholds of attachment aren't checked against measurements."], "members": [{"member": "e⁻ + Ni(OH)(iPr-amd) → Ni(iPr-amd)⁻ (rearranged) + OH", "note": "Ni(iPr-amd)⁻ has 1 stretched or broken Ni–N bond (4.15 Å). So this value isn't comparable with an intact ion's. In ωB97M-V, Ni(iPr-amd)⁻ is a mixture of spins (⟨S²⟩ is 0.89, against 0.00 for a pure singlet), and no energy is corrected for that. The run of Ni(iPr-amd)⁻ with spin–orbit coupling didn't converge in its own spin, so its values lack that shift.", "ωB97M-V": 3.43, "PBE0-D3(BJ)": 3.41, "r²SCAN-D4": 3.55, "B2GP-PLYP-D3(BJ)": 3.05}, {"member": "e⁻ + Cu(OH)(iPr-amd) → Cu(iPr-amd)⁻ (rearranged) + OH", "note": "Cu(iPr-amd)⁻ has 1 stretched or broken Cu–N bond (4.15 Å). So this value isn't comparable with an intact ion's.", "ωB97M-V": 2.37, "PBE0-D3(BJ)": 2.37, "r²SCAN-D4": 2.48, "B2GP-PLYP-D3(BJ)": 1.77}, {"member": "e⁻ + Zn(OH)(iPr-amd) → Zn(iPr-amd)⁻ + OH", "ωB97M-V": 3.28, "PBE0-D3(BJ)": 3.2, "r²SCAN-D4": 3.22, "B2GP-PLYP-D3(BJ)": 3.31}, {"member": "e⁻ + Ge(OH)(iPr-amd) → Ge(iPr-amd)⁻ (rearranged) + OH", "note": "Ge(iPr-amd)⁻ has 1 stretched or broken Ge–N bond (4.18 Å). So this value isn't comparable with an intact ion's.", "ωB97M-V": 4.01, "PBE0-D3(BJ)": 3.8, "r²SCAN-D4": 3.75, "B2GP-PLYP-D3(BJ)": 4.01}, {"member": "e⁻ + Sn(OH)(iPr-amd) → Sn(iPr-amd)⁻ + OH", "ωB97M-V": 3.81, "PBE0-D3(BJ)": 3.64, "r²SCAN-D4": 3.66, "B2GP-PLYP-D3(BJ)": 3.77}], "agreement": {"margin": 0.05, "all methods": {"on_each_member's_sign": {"agree": 5, "disagree": 0}, "on_each_pair's_order": {"agree": 9, "disagree": 1}}, "PBE0-D3(BJ) against ωB97M-V": {"on_each_member's_sign": {"agree": 5, "disagree": 0}, "on_each_pair's_order": {"agree": 10, "disagree": 0}, "mean_difference": -0.096, "mean_absolute_difference_as_percent_of_the_mean_size": 2.8, "mean_absolute_difference_in_changes_between_members_as_percent_of_their_mean_size": 15.0}, "r²SCAN-D4 against ωB97M-V": {"on_each_member's_sign": {"agree": 5, "disagree": 0}, "on_each_pair's_order": {"agree": 10, "disagree": 0}, "mean_difference": -0.048, "mean_absolute_difference_as_percent_of_the_mean_size": 4.1, "mean_absolute_difference_in_changes_between_members_as_percent_of_their_mean_size": 26.8}, "B2GP-PLYP-D3(BJ) against ωB97M-V": {"on_each_member's_sign": {"agree": 5, "disagree": 0}, "on_each_pair's_order": {"agree": 9, "disagree": 1}, "mean_difference": -0.198, "mean_absolute_difference_as_percent_of_the_mean_size": 6.2, "mean_absolute_difference_in_changes_between_members_as_percent_of_their_mean_size": 43.0}}}]}